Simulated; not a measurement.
{"formula": "C4H4O4N2", "space_group": "P2_1/c", "property": "lattice thermal conductivity", "of": {"temperature_K": 300}, "method": {"name": "the phonons' Boltzmann equation with three-phonon, four-phonon and isotope scattering, and wave-like tunnelling between branches, on forces from r²SCAN+rVV10", "program": "The DFT code, phono3py 4.13 and FourPhonon 1.3, with our own scripts for the force constants", "known_error": "In our tests near 300 K, some in PBEsol, crystals that were too anharmonic for this method or had imaginary modes came out at 0.3 to 4 times the measured value."}, "notes": ["An element's sites are numbered in the order in which the structure lists them.", "Wavevectors q are in the reciprocal axes of the conventional cell.", "The remaining notes are on the crystal's structure and ground state.", "In a crystal of molecules, the gap in r²SCAN+rVV10 was typically 35 to 45% narrower than by G₀W₀ in our tests."], "caution": "Some of these results are doubtful; see the notes after them.", "structure": {"cell": {"a": 3.586, "b": 10.123, "c": 7.745, "beta": 100.23}, "sites": [["C", "4e", 0.0485, 0.0562, 0.0557], ["C", "4e", 0.2857, 0.0441, 0.2096], ["H", "4e", 0.0684, 0.6524, 0.4856], ["H", "4e", 0.4195, 0.5456, 0.7653], ["O", "4e", 0.2448, 0.2338, 0.771], ["O", "4e", 0.3595, 0.6436, 0.0535], ["N", "4e", 0.3939, 0.1592, 0.3155]], "relaxed_in": "r²SCAN+rVV10", "starting_structure": "a measured one from the Crystallography Open Database"}, "values": {"conductivity_W_per_m_K": null}, "ground_state": {"method": "r²SCAN+rVV10", "program": "dft", "energy_above_hull_meV_per_atom": 704, "magnetic_order": "none"}, "notes_on_the_results": {"notes": ["The conductivity isn't settled, since the calculation gives its phonons a mean width of 43.0% of their frequencies, counting none as over 100%, which is too wide for the method, whose limit is 8%. That width may be the method's error, since the crystal has stiff bonds, with phonons up to 3230 cm⁻¹, and where such bonds swing, as in a molecular ion, this method can overstate four-phonon scattering. Without four-phonon scattering, whose calculated rates are unsure once they are so high, the mean width would be 4.8%. The fitted force constants give no imaginary phonon.", "Much of the heat would pass by tunnelling between modes, which this method overestimates in a crystal of weakly bound layers, chains or molecules. The solution itself came to 1.45 W/(m K), as a mean over directions. That and the figures below may be far off, and count as no values. In our tests, crystals that were too anharmonic mostly came out at 0.4 to 0.9 times their measured conductivities, but CuI at 4 times. The force constants were fitted to the forces in 70 randomly displaced supercells, with Born charges found by perturbation theory with r²SCAN.", "By direction, the solution came to 0.72 W/(m K) along a, 2.31 along b and 1.06 along c, and its principal values are 0.24, 1.81 and 2.31. The lowest lies 34° from a. The lowest isn't settled, since much of it is tunnelling between modes, which this method overestimates across weakly bound layers or chains. The middle principal value, 1.81, may be too high, since 93% of it is tunnelling between modes, which this method overestimates across weakly bound chains or molecules.", "The heat capacity is 1.85 MJ/(m³ K). In displacements as large as classical thermal motion's, the cubic forces are 13% of the harmonic ones. The strongest bonds set that figure, which says little of a loosely held atom. Over all the modes, most of which carry little heat, the phonons' widths are on average 43.0% of their frequencies, and would be 4.8% without four-phonon scattering. Four-phonon collisions make 61% of the scattering of those that carry the heat.", "Half of the heat is carried by phonons below 35 cm⁻¹, and nine tenths below 124, in a spectrum that reaches 3230 and whose widest gap runs from 1658 to 3156. Half is carried by free paths of over 2.5 nm, in modes that hold 0.65% of the heat capacity. Half is carried by phonons that are faster than 1.9 km/s, and half by those that live longer than 1.1 ps. These medians follow whichever modes still carry the heat, so more scattering can raise them.", "By frequency, in steps of 25 cm⁻¹ from zero, the shares of the heat are 29, 40, 16, 3, 2, 2, 2, 1, 0 and 2%, with 4% above 250. By branch, counted from the lowest at each wavevector, the first 6 carry 36, 20, 14, 4, 5 and 3%, and the other 78 together 20%.", "These are the 8 modes with the largest shares of the heat on this mesh of 165 wavevectors, each with its number of equivalent wavevectors, its frequency, speed and lifetime, and their joint share: branch 1 at q = (1/11, 0, −1/5), ×2, 16 cm⁻¹, 2.0 km/s, 8.3 ps, 8.4%; branch 3 at q = (1/11, 0, 0), ×2, 27 cm⁻¹, 3.0 km/s, 2.6 ps, 6.0%; branch 1 at q = (1/11, 1/3, −1/5), ×4, 29 cm⁻¹, 2.1 km/s, 2.1 ps, 4.4%; branch 2 at q = (0, 1/3, 0), ×2, 35 cm⁻¹, 2.7 km/s, 1.3 ps, 3.5%; branch 1 at q = (1/11, 0, 0), ×2, 18 cm⁻¹, 2.4 km/s, 2.3 ps, 3.4%; branch 1 at q = (0, 0, 1/5), ×2, 14 cm⁻¹, 1.8 km/s, 3.8 ps, 3.3%; branch 2 at q = (1/11, 0, −1/5), ×2, 20 cm⁻¹, 1.8 km/s, 4.1 ps, 3.2%; branch 3 at q = (0, 0, 1/5), ×2, 33 cm⁻¹, 3.3 km/s, 1.1 ps, 3.0%. The modes nearest Γ also stand for the longer waves that the mesh misses, so their shares, and those of the lowest frequencies, depend on the mesh. The four-phonon rates are sampled at random, so the lifetime and share of a mode that is scattered mostly that way can be far off.", "It would be 26% higher without four-phonon scattering, the same with one isotope of each element, and the same by relaxation times, which treat every collision as resisting the flow. Tunnelling between modes gives 92% of it, or 1.3 W/(m K), which is left out of the shares of the heat above. In grains of 100 nm, whose walls scatter every phonon, it is 1.45 W/(m K), or 100% as much. That includes 1.3 W/(m K) of tunnelling, which was calculated again with the walls' scattering added to the modes' widths. Of the heat in those grains, tunnelling aside, half is carried below 35 cm⁻¹ and nine tenths below 129, and the lowest three branches carry 68%. Tunnelling isn't calculated again for the mean values without four-phonon scattering and with one isotope of each element, but is held at 1.3 W/(m K).", "By the fitted force constants, the lowest optical mode at Γ is 48 cm⁻¹, with 72% of its kinetic energy on O (46% on O2 and 27% on O1) and 20% on N; and the lowest mode of the waves that double the cell, at q = (0, 1/2, 0), is 29 cm⁻¹, with 50% of its kinetic energy on O (26% on O1 and 24% on O2), 29% on C (14% on C1 and 14% on C2) and 19% on N. Under 40 cm⁻¹ the fit can be off by tens of cm⁻¹, and can hide a weak instability. A mode can be low because its atoms are heavy, so these shares needn't show which atom is held most loosely.", "At 300 K its phonons are strongly damped. Heat then also shifts their frequencies, which is left out, and can change the value by a third or more. The widths and the four-phonon share may be too high, and the conductivity too low, since the crystal has stiff bonds, with phonons up to 3230 cm⁻¹, and where such bonds swing, as in a molecular ion, this method can overstate four-phonon scattering. Hydrogen's zero-point motion is large, and its effect on the force constants is left out. In our test, r²SCAN gave LiH 1.5 times its measured conductivity, and NaH 3 times a pressed pellet's.", "In its harmonic spectrum, by frozen waves, a mode at Γ or on the zone's boundary is too soft, beside the calculation's noise, to be sure of its frequency or that it's real.", "The remaining notes are on the crystal's structure and ground state.", "Its volume ends 10% smaller and its cell's a ends 6% shorter than in the measured structure from which it began. The calculation leaves out thermal and zero-point expansion."]}, "run_times": {"this_property": ["Drawing of randomly displaced supercells: 3 s on 4 vCPUs (AMD EPYC).", "r²SCAN+rVV10 single point, 74 runs: from 4 s (84 atoms, 4 k-points) to 27 s (140 atoms, 4 k-points) on 16 vCPUs, summing to 12 min.", "r²SCAN DFPT permittivity and Born charges with their ground state (28 atoms, 60 k-points, further k-points of its own for the field's response): 16 s on 16 vCPUs (Intel Xeon).", "phono3py and FourPhonon, phonon Boltzmann transport with three-phonon scattering and randomly sampled four-phonon processes, after a fit of force constants to given forces (28 atoms, 165 three-phonon q-points): 8.1 min on 16 vCPUs (AMD EPYC).", "Together these used 5.5 vCPU-hours."]}}